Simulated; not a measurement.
{"formula": "BiB3O6", "space_group": "C2", "property": "the electronic and static permittivities, Born charges and optical vibrations at Γ", "method": {"name": "the dielectric response, starting from the crystal as relaxed in PBE+D3", "program": "our DFT code", "run_in": "PBE+D3", "as_run": ["Our DFT code calculated the response to a field and the vibrations at Γ by perturbation theory in PBE+D3, for the relaxed crystal."], "by_quantity": ["birefringence: PBE+D3, of the electrons alone, at long wavelengths; in size", "refractive index: PBE+D3, of the electrons alone, at long wavelengths"], "in_general": "Perturbation theory gives the electronic permittivity and, except in most magnets, the Born charges. Where it can't take the ground state's functional, another stands in. Harmonic vibrations give the ions' part. Against measurements, r²SCAN's electronic permittivity was typically 5% off (HSE06's 2%), at worst 31% high or 66% low, and the top frequency 3%. Across 120 crystals, r²SCAN's static permittivity was typically 4% off below 20, and 21% above. Our DFT code gives the electrons' response and force constants. A repeat uses VASP. Our own scripts take slopes where runs give only forces or Berry phases, impose symmetry and sum rules, find the modes, and apply Gonze and Lee's formulas."}, "notes": ["Our DFT code calculated the response to a field and the vibrations at Γ by perturbation theory in PBE+D3, for the relaxed crystal."], "structure": {"cell": {"a": 7.124, "b": 5.09, "c": 6.572, "beta": 105.14}, "sites": [["Bi", "2a", 0, 0, 0], ["B", "2b", 0, 0.7108, 0.5], ["B", "4c", 0.2489, 0.5563, 0.3054], ["O", "4c", 0.0928, 0.886, 0.6826], ["O", "4c", 0.147, 0.5441, 0.4512], ["O", "4c", 0.2116, 0.7027, 0.1235]], "relaxed_in": "PBE+D3", "starting_structure": "a measured one from the Crystallography Open Database"}, "values": {"electronic_permittivity": 3.52, "static_permittivity": 9.0, "refractive_index": 1.877, "birefringence": 0.197, "lowest_optical_vibration_at_Γ_in_cm⁻¹": 129, "highest_vibration_at_Γ_without_the_longitudinal_shift_in_cm⁻¹": 1443, "highest_vibration_at_Γ_with_the_longitudinal_shift_in_cm⁻¹": 1489}, "notes_on_the_results": {"notes": ["Electronic permittivity ε∞, with the ions held: 3.25 along b, and from 3.32 to 4.00 in the plane of a and c, with a mean of 3.52. Well below the gap and above the vibrations, the mean gives a refractive index of 1.877, and the birefringence is 0.197.", "Born charges in e, as means over directions: Bi +4.12 (principal values +3.44, +3.57 and +5.34), B1 +2.84 (principal values +2.58, +2.74 and +3.20), B2 +2.18 (principal values +0.86, +2.67 and +3.02), O1 −2.00 (principal values −2.90, −2.30 and −0.80), O2 −1.74 (principal values −3.04, −1.31 and −0.89), O3 −1.92 (principal values −3.20, −1.85 and −0.70).", "Static permittivity, with the ions free and the cell held: 5.92 along b, and from 7.40 to 13.6 in the plane of a and c, with a mean of 8.97. Of the 5.45 that the ions add to the mean, 1.36 comes from the vibration at 165 cm⁻¹ (kinetic energy 57% O, 32% Bi and 11% B), 1.26 from that at 129 cm⁻¹ (52% O, 33% Bi and 15% B) and 0.61 from that at 137 cm⁻¹ (83% O). The polar vibrations' mean frequency, weighted by what each adds and taken over inverse squares, is 176 cm⁻¹.", "Optical vibrations at Γ, without the longitudinal shift, run from 129 to 1443 cm⁻¹, and number 27. The lowest one's kinetic energy is 52% O, 33% Bi and 15% B, and the highest one's 68% B and 32% O. With the field that a long polar wave brings, the highest frequency in any direction is 1489 cm⁻¹."]}, "run_times": {"this_calculation": ["Our DFT code, PBE+D3 DFPT Γ-point phonons, permittivity and Born charges with their ground state (10 atoms, 96 k-points, 256-point k-mesh for the field's response in a reduced basis): 94 s on 16 vCPUs (Intel Xeon)."]}}